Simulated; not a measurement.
{"formula": "HfAu3", "space_group": "Pmmn", "property": "surface energy and work function", "of": {"face": "(0 1 0)", "termination": "half a plane of Au, with HfAu at 1.52 Å beneath it as cut"}, "method": {"name": "r²SCAN on a slab", "program": "dft", "known_error": "In our r²SCAN tests, work functions were 0.2 eV too low on average and up to 0.7 (37 faces of 16 crystals), and five elements' mean surface energies within 21% of measurement; compounds' are untested."}, "notes": ["The surface stress is rough: in our test on one face of a metal, it went from 0.8 to 1.9 N/m with the mesh and the thickness.", "The cut leaves half of one plane on each side, and a face that ends in a whole plane can have very different values.", "The cut breaks 25.3 Au–Au (2.85 to 3.06 Å) and 25.3 Hf–Au (2.88 to 3.03 Å) bonds per nm², for the two new faces together.", "The slab is bare and stoichiometric. A learned potential (PET-OMat) chose its cut and starting positions, from which r²SCAN relaxed it. A reconstruction may have been missed, and no other thickness was tried.", "The values leave out spin–orbit coupling."], "structure": {"origin_choice": 2, "cell": {"a": 4.825, "b": 6.06, "c": 4.915}, "sites": [["Hf", "2a", 0.25, 0.25, 0.1605], ["Au", "2b", 0.25, 0.75, 0.1558], ["Au", "4e", 0.25, 0.5021, 0.6633]], "relaxed_in": "r²SCAN", "starting_structure": "a calculated one from the Materials Project", "slab": {"atoms": 48, "thickness_A": 18.2, "surface_cell": {"a": 4.82, "b": 9.83, "gamma": 90.0}}}, "values": {"surface_energy_J_per_m2": 1.4, "work_function_eV": 4.65, "tensile_surface_stress_averaged_over_directions_N_per_m": 0.8, "outer_atoms_move_out_from_slab_middle_A": {"Au": {"least": -0.15, "greatest": 0.01}}}, "ground_state": {"method": "r²SCAN", "program": "dft", "energy_above_hull_meV_per_atom": 0, "magnetic_order": "none"}, "notes_on_the_results": {"notes": ["Another cut of this face gives 1.55 J/m², as the mean of its two sides."]}, "run_times": {"this_property": ["The learned potential PET-OMat, first guess at the structure, which DFT may not use (8 atoms): 8 s on 4 vCPUs (Intel Xeon).", "The learned potential PET-OMat, screening and relaxations of candidate slabs, 3 runs (at most 112 atoms): from 35 s (1 face) to 2.5 min (13 faces) on 16 vCPUs (AMD EPYC), summing to 3.8 min.", "r²SCAN relaxation in a fixed cell (32 atoms, 32 k-points, cell with vacuum, 5 steps): 3.2 min on 16 vCPUs (AMD EPYC).", "r²SCAN single point, 3 runs: from 46 s (8 atoms, 1,512 k-points) to 7.3 min (32 atoms, 60 k-points, cell with vacuum) on 4 vCPUs (AMD EPYC), summing to 9.1 min.", "r²SCAN relaxation in a fixed cell, 2 runs (cell with vacuum): 37 s (24 atoms, 64 k-points, 5 steps) and 2.0 min (48 atoms, 32 k-points, 6 steps) on 16 vCPUs.", "r²SCAN relaxation in a fixed cell (24 atoms, 48 k-points, cell with vacuum, 4 steps): 7.8 min on 4 vCPUs (AMD EPYC 7571).", "r²SCAN single point, 4 runs: from 29 s (8 atoms, 1,452 k-points) to 2.4 min (48 atoms, 72 k-points, cell with vacuum) on 16 vCPUs (Intel Xeon), summing to 5.0 min.", "r²SCAN single point (24 atoms, 108 k-points, cell with vacuum): 3.0 min on 4 vCPUs (Intel Xeon Platinum 8175M).", "Together these used 5.2 vCPU-hours.", "These runs were for 4 cuts of its faces together."]}}